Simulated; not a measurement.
{"formula": "YSi2", "space_group": "I4_1/amd", "property": "dilute substitutional solute", "of": {"solute": "Sc"}, "method": {"name": "r²SCAN supercell, relaxed in a fixed cell and corrected for its strain", "program": "dft", "known_error": "In pure non-magnetic metals, plain r²SCAN missed 22 measured heats of solution by 0.13 eV on average and up to 0.5, 32 changes of volume by 0.6 Å³ and up to 3.8, with transition metals' the worst, and 18 bindings with a vacancy by 0.07 eV and up to 0.2, and all three heats at saturation were 0.3 to 0.7 eV too high; no compound was checked."}, "notes": ["One atom of Sc took the place of one of Y or Si in a supercell of 54 atoms that repeats every 11.1 Å, and the atoms were relaxed in the fixed cell. Each of two unlike sites was calculated.", "No site between the atoms was calculated. Each relaxation kept its starting symmetry, so a lower form with less would have been missed. Zero-point motion and the entropy of vibrations are left out."], "caution": "The crystal's structure or ground state is in some doubt; see the notes after the results.", "values": {"replaces": "Y", "heat_of_solution_from_its_element_eV": -1.2, "chemical_potential_of_the_replaced_atom_for_that_heat_from_its_element_eV": -1.93, "heat_of_solution_at_saturation_eV": 0.54, "change_of_volume_Å3_per_solute_atom": -5.6, "strongest_binding_with_a_neighbouring_vacancy_that_is_not_rare_at_that_chemical_potential_eV": 0.17, "that_vacancy_is_of": "Si"}, "structure": {"origin_choice": 2, "cell": {"a": 4.01, "c": 14.324}, "sites": [["Y", "4a", 0, 0.75, 0.125], ["Si", "8e", 0, 0.25, 0.2922]], "relaxed_in": "r²SCAN", "starting_structure": "a calculated one from the Materials Project"}, "ground_state": {"method": "r²SCAN", "program": "dft", "energy_above_hull_meV_per_atom": 78, "magnetic_order": "none"}, "notes_on_the_results": {"notes": ["Its heat of solution on Y is −1.20 eV, counted from hcp Sc (space group P6_3/mmc, ferromagnetic in r²SCAN, unlike the real metal; the moments lower it by about 40 meV per atom), so dissolving it gives off heat. That is for the growth of the host that favours the solute most, with a chemical potential, counted from the element at 0 K, of −1.93 eV for Y, in equilibrium with elemental Si. It would be 0.79 eV on Si, in the growth that favours each. At saturation the heat on Y is 0.54 eV, with chemical potentials, counted from the elements at 0 K, of −1.74 eV for Sc and −1.93 eV for Y, in equilibrium with elemental Si and solid ScSi from the Materials Project. The higher that is, the less dissolves. The host lies 78 meV per atom above its competing phases, which set the chemical potentials. Its own atoms' are on average that much higher, and one element's may be several times that, which would shift the heats.", "Relaxing moves the nearest atoms: 12 Si by 0.04 Å inwards on average. By the cell's stress and the host's bulk modulus, each atom of Sc would shrink the crystal by 5.6 Å³, or 29% of a mean atom's volume. The Sc has next to no moment.", "Its binding energy with a vacancy of Si at 3.12 Å is 0.17 eV, so they attract. There the Sc, which is on Y, moves 0.10 Å away from the empty site. With other neighbours it is 0.08 eV for Si at 3.07 Å, 0.05 eV for Y at 4.10 Å and 0.02 eV for Y at 4.01 Å. Each is counted from the solute and the vacancy in cells of their own, with every cell corrected for its strain. A lone vacancy takes −0.62 eV on Si and 1.21 eV on Y, in the growth for which the heat of solution is given. A kind that takes over 0.3 eV more than the cheapest is rare, and its binding doesn't count.", "The remaining notes are on the crystal's structure and ground state.", "Learned potentials relaxed some other structures of this formula and put them higher, and DFT didn't calculate them, so one may still be lower."]}, "run_times": {"this_property": ["Choice of a supercell: 2 s on 16 vCPUs (Intel Xeon).", "r²SCAN single point, 3 runs (6 atoms, 1,152 k-points): 6 to 14 s each on 4 vCPUs, summing to 32 s.", "r²SCAN single point, 14 runs: from 22 s (54 atoms, 16 k-points, spin-polarised) to 2.7 min (53 atoms, 128 k-points) on 16 vCPUs (AMD EPYC), summing to 16 min.", "r²SCAN relaxation in a fixed cell, 16 runs (16 k-points): from 18 s (53 atoms, 4 steps) to 45 s (53 atoms, 7 steps) on 16 vCPUs (AMD EPYC), summing to 7.3 min.", "Together these used 6.3 vCPU-hours.", "Its runs, timed or not, include those on the perfect crystal, but not any shared ones behind its elements' energies and its competing phases."]}}